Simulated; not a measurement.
{"formula": "CoSb3", "space_group": "Im-3", "property": "the elastic constants, and the bulk, shear and Young's moduli", "method": {"name": "small strains, starting from the crystal as relaxed in LDA", "program": "our DFT code", "run_in": "LDA", "as_run": ["Our DFT code strained the relaxed crystal, in LDA."], "in_general": "The cell is strained slightly along each independent direction, its atoms are relaxed, and the elastic constants are read from the stresses, in the ground state's own method and magnetic order. The moduli are Hill's means for a dense polycrystal at 0 K. They say how a perfect crystal gives at first, and nothing of when it yields or breaks. Our DFT code, VASP or ABINIT gives the forces and stresses, and our own scripts fit the constants to them. Outside our DFT code they also relax the atoms, and they correct VASP's stress for its cutoff."}, "notes": ["Our DFT code strained the relaxed crystal, in LDA."], "structure": {"cell": {"a": 8.916}, "sites": [["Co", "8c", 0.25, 0.25, 0.25], ["Sb", "24g", 0, 0.1599, 0.3328]], "relaxed_in": "LDA", "starting_structure": "a measured one from the Crystallography Open Database"}, "values": {"bulk_modulus_in_GPa": 103, "shear_modulus_in_GPa": 67, "Young's_modulus_in_GPa": 164}, "notes_on_the_results": {"notes": ["Elastic constants in GPa (atoms relaxed under strains of about 1%): C₁₁ = 217, C₁₂ = 46.0, C₄₄ = 56.3.", "A polycrystal, by Hill's mean: bulk modulus 103 GPa, shear modulus 66.5 GPa, Young's modulus 164 GPa, Poisson's ratio 0.23."]}, "run_times": {"this_calculation": ["Our DFT code, LDA relaxation in a fixed cell for the elastic constants, 2 runs (16 atoms, 9×9×9 k-mesh): 2.5 min (4 steps) and 2.9 min (5 steps) on 16 vCPUs (AMD EPYC)."]}}